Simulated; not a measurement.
{"formula": "Y5Sc", "space_group": "Cm", "property": "magnetic ground state among collinear orders", "method": {"name": "r²SCAN", "program": "dft", "known_error": "On metals with no moment on V to Ni or in an f shell in our tests, it told rightly whether a magnet has a net moment or is an antiferromagnet in 4 of 7, gave moments to 7 of 18 that have no magnetic order, and made weak magnets' moments several times too large. Its competing phases and elements may have used any of our builds. Put on one zero, their energies agreed within 0.13 meV per atom in nine of ten, but about one magnetic run in fifty ended in another state."}, "notes": ["The moments are spins alone, and a site's is that within a sphere whose radius is about 0.4 of its atom's shortest bond.", "A label such as Y1 counts that element's sites, in the structure's order.", "r²SCAN can give a metal moments that are too large, or that the real one lacks, and can choose the wrong order."], "caution": "Some of these results are doubtful; see the notes after them.", "values": {"magnetic_order": "ferromagnetic", "kind_of_order_is_decided_in_this_method": false, "net_moment_μB_per_formula_unit": 4.12, "magnetisation_T": 0.25, "site_moments_μB": {"Y1": 0.36, "Y2": 0.38, "Y3": 0.36, "Y4": 0.38, "Y5": 0.39, "Sc": 0.57}, "spin_polarisation_at_fermi_level_percent": -4, "list_of_orders": [{"order": "parallel spins", "energy_meV_per_magnetic_atom": 0}, {"order": "spins opposed in none of the Y1–Y2 pairs at 3.49 Å, all of the Y2–Y3 pairs at 3.51 Å and none of the Y1–Y2 pairs at 5.10 Å (0.3 μB on Y and no moment on Sc)", "energy_meV_per_magnetic_atom": 5.6}, {"order": "spins opposed in all of the Y1–Y2 pairs at 3.49 Å, none of the Sc–Y3 pairs at 3.50 Å, none of the Y2–Y3 pairs at 3.51 Å, all of the Sc–Y1 pairs at 3.51 Å and none of the Y1–Y2 pairs at 5.10 Å (0.4 μB on Sc)", "energy_meV_per_magnetic_atom": 5.9}]}, "structure": {"cell": {"a": 13.143, "b": 3.591, "c": 8.481, "beta": 104.87}, "sites": [["Y", "2a", 0, 0, 0], ["Y", "2a", 0.0523, 0, 0.6166], ["Y", "2a", 0.3264, 0, 0.6754], ["Y", "2a", 0.3813, 0, 0.2729], ["Y", "2a", 0.6615, 0, 0.3333], ["Sc", "2a", 0.7191, 0, 0.949]], "relaxed_in": "r²SCAN", "starting_structure": "a calculated one from the Alexandria database"}, "ground_state": {"method": "r²SCAN", "program": "dft", "energy_above_hull_meV_per_atom": 24}, "notes_on_the_results": {"notes": ["By their coarse meshes of k-points, the list's energies can be several meV off.", "The polarisation is averaged over about 0.1 eV, and is negative since it favours the minority spin.", "The magnetic order is undecided, since the lowest states are too close to rank with confidence. One of them has opposed spins and no net moment, and the values are for another.", "This is the lowest state found from 46 collinear starts. The list's distances and energies, per Y or Sc atom, are from rougher runs with fewer k-points, on the structure relaxed from parallel spins. With the two compared states relaxed and with the full k-points, the best other state lies 1.8 meV per Y or Sc atom higher. The list leaves out further states, from +6.1 up."]}}